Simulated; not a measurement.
{"series": "Capture at the (0/-1) level of P on an anion's site, in several hosts", "what_changes": "the host", "about": "These values are gathered from the members' own records, and the series may have further members that aren't given here. A pair of members is compared in the methods that have both. The methods disagree on it if two put it in opposite orders, each by more than any stated margin, and it's otherwise too close to tell if one is within that margin. Signs are counted likewise. A percentage is null where the mean size is within the margin. Agreement between methods doesn't show that they're right.", "quantities": [{"quantity": "the level above the valence band, in eV", "methods_and_checks": ["DFT, in supercells of 120 to 224 sites, with the screened hybrid HSE06, r²SCAN with 1/ε∞ of exact exchange (DD-r²SCAN), the middle-range hybrid HISS and plain r²SCAN. Each has its own band edges and its own curves, along the line between the two charges' minima. A small v is a vacancy. HSE06's levels passed their lab check, missing 55 measured ones, mostly in Si, Ge and GaN, by 0.13 eV on average (10% of the gap), while HISS's and r²SCAN's failed it. HSE06's differences within a host missed by 0.14 eV, nearly their own mean size, its only three in oxides were about 0.4 eV too shallow, and no gate oxide or silicon nitride was checked."], "members": [{"member": "P_Se in bulk 2H-WSe₂", "DD-r²SCAN": 0.19, "r²SCAN": 0.07}, {"member": "P_Se in zinc-blende ZnSe", "HSE06": 0.35, "DD-r²SCAN": 0.5, "r²SCAN": 0.17}, {"member": "P_O in wurtzite ZnO", "HSE06": 1.79, "DD-r²SCAN": 2.25, "HISS": 2.32, "r²SCAN": 0.99}, {"member": "P_O in crystalline InGaZnO₄, with Ga and Zn ordered in rows", "note": "Its own record has further notes.", "HSE06": 2.53, "DD-r²SCAN": 3.12, "HISS": 3.11, "r²SCAN": 1.67}, {"member": "P_S in zinc-blende ZnS", "HSE06": 0.83, "DD-r²SCAN": 1.07, "HISS": 1.1}, {"member": "P_O in β-Ga₂O₃", "note": "It lies on site 1 of O's 3 kinds (3 Ga at a mean 1.91 Å in the crystal). 0 is never the stable charge.", "HSE06": 2.76, "DD-r²SCAN": 3.58, "HISS": 3.51, "r²SCAN": 1.98}, {"member": "P_O in monoclinic HfO₂", "note": "It lies on site 2 of O's 2 kinds (3 Hf at a mean 2.08 Å in the crystal). 0 is never the stable charge.", "HSE06": 3.26, "DD-r²SCAN": 3.75, "HISS": 3.88, "r²SCAN": 2.55}, {"member": "P_N in β-Si₃N₄", "note": "It lies on site 2 of N's 2 kinds (3 Si at a mean 1.74 Å in the crystal). -1 is never the stable charge.", "HSE06": 5.3, "DD-r²SCAN": 5.82, "HISS": 5.9, "r²SCAN": 4.6}, {"member": "P_O in rock-salt MgO", "note": "Its own record has further notes.", "HSE06": 3.14, "DD-r²SCAN": 4.27, "HISS": 3.78}, {"member": "P_O in α-quartz SiO₂", "note": "Its own record has further notes.", "HSE06": 4.92, "DD-r²SCAN": 6.75, "HISS": 5.72, "r²SCAN": 4.06}, {"member": "P_O in α-Al₂O₃", "HSE06": 4.38, "DD-r²SCAN": 5.5, "HISS": 5.05, "r²SCAN": 3.68}]}, {"quantity": "the mean of the two charges' relaxation energies, in eV", "methods_and_checks": ["DFT, in supercells of 120 to 224 sites, with the screened hybrid HSE06, r²SCAN with 1/ε∞ of exact exchange (DD-r²SCAN), the middle-range hybrid HISS and plain r²SCAN. Each has its own band edges and its own curves, along the line between the two charges' minima. A small v is a vacancy. These missed their lab check: 20 in HSE06, mostly in GaN, were too large by 0.17 eV on average (53% of their mean), as an offset and not a factor, though changes within a host were good to 28%."], "members": [{"member": "P_Se in bulk 2H-WSe₂", "note": "HISS's rests on an extended curve.", "HSE06": 0.03, "DD-r²SCAN": 0.02, "HISS": 0.03, "r²SCAN": 0.02}, {"member": "P_Se in zinc-blende ZnSe", "note": "HSE06's, DD-r²SCAN's and HISS's rest on an extended curve.", "HSE06": 0.31, "DD-r²SCAN": 0.33, "HISS": 0.51}, {"member": "P_O in wurtzite ZnO", "HSE06": 0.63, "HISS": 0.74, "r²SCAN": 0.51}, {"member": "P_O in crystalline InGaZnO₄, with Ga and Zn ordered in rows", "note": "Its own record has further notes.", "HISS": 1.1, "r²SCAN": 0.82}, {"member": "P_S in zinc-blende ZnS", "note": "r²SCAN's rests on an extended curve.", "DD-r²SCAN": 0.51, "HISS": 0.6, "r²SCAN": 0.27}, {"member": "P_O in β-Ga₂O₃", "note": "It lies on site 1 of O's 3 kinds (3 Ga at a mean 1.91 Å in the crystal). 0 is never the stable charge.", "HSE06": 1.1, "DD-r²SCAN": 1.19, "HISS": 1.22, "r²SCAN": 1.02}, {"member": "P_O in monoclinic HfO₂", "note": "It lies on site 2 of O's 2 kinds (3 Hf at a mean 2.08 Å in the crystal). 0 is never the stable charge.", "HSE06": 0.95, "HISS": 1.01, "r²SCAN": 0.89}, {"member": "P_N in β-Si₃N₄", "note": "It lies on site 2 of N's 2 kinds (3 Si at a mean 1.74 Å in the crystal). -1 is never the stable charge. HSE06's and r²SCAN's rest on an extended curve.", "HSE06": 1.71, "DD-r²SCAN": 1.52}, {"member": "P_O in rock-salt MgO", "note": "Its own record has further notes.", "DD-r²SCAN": 1.14, "HISS": 1.15, "r²SCAN": 1.04}, {"member": "P_O in α-quartz SiO₂", "note": "Its own record has further notes.", "r²SCAN": 0.98}, {"member": "P_O in α-Al₂O₃", "HSE06": 1.18, "DD-r²SCAN": 1.24, "HISS": 1.24}]}, {"quantity": "the classical barrier to capturing an electron, in eV, where the level is in the gap and the curves give one under 2.5", "methods_and_checks": ["DFT, in supercells of 120 to 224 sites, with the screened hybrid HSE06, r²SCAN with 1/ε∞ of exact exchange (DD-r²SCAN), the middle-range hybrid HISS and plain r²SCAN. Each has its own band edges and its own curves, along the line between the two charges' minima. A small v is a vacancy. These missed their lab check: half of 16 in HSE06 were 0.12 to 2.3 eV where the measured activation energy is under 0.09, so a high one doesn't show that the real capture is slow."], "members": [{"member": "P_Se in bulk 2H-WSe₂", "note": "HSE06's is over 2.5."}, {"member": "P_Se in zinc-blende ZnSe"}, {"member": "P_O in wurtzite ZnO", "HSE06": 0.01, "DD-r²SCAN": 0.07, "HISS": 0.04, "r²SCAN": 0.03}, {"member": "P_O in crystalline InGaZnO₄, with Ga and Zn ordered in rows", "note": "Its own record has further notes.", "HSE06": 0.06, "DD-r²SCAN": 0.0, "HISS": 0.0}, {"member": "P_S in zinc-blende ZnS"}, {"member": "P_O in β-Ga₂O₃", "note": "It lies on site 1 of O's 3 kinds (3 Ga at a mean 1.91 Å in the crystal). 0 is never the stable charge.", "HSE06": 0.03, "r²SCAN": 0.0}, {"member": "P_O in monoclinic HfO₂", "note": "It lies on site 2 of O's 2 kinds (3 Hf at a mean 2.08 Å in the crystal). 0 is never the stable charge."}, {"member": "P_N in β-Si₃N₄", "note": "It lies on site 2 of N's 2 kinds (3 Si at a mean 1.74 Å in the crystal). -1 is never the stable charge. HSE06's, DD-r²SCAN's and r²SCAN's rest on an extended curve.", "DD-r²SCAN": 0.03}, {"member": "P_O in rock-salt MgO", "note": "Its own record has further notes.", "HSE06": 1.21, "HISS": 1.76, "r²SCAN": 1.06}, {"member": "P_O in α-quartz SiO₂", "note": "Its own record has further notes."}, {"member": "P_O in α-Al₂O₃"}]}, {"quantity": "the classical barrier to capturing a hole, in eV, where the level is in the gap and the curves give one under 2.5", "methods_and_checks": ["DFT, in supercells of 120 to 224 sites, with the screened hybrid HSE06, r²SCAN with 1/ε∞ of exact exchange (DD-r²SCAN), the middle-range hybrid HISS and plain r²SCAN. Each has its own band edges and its own curves, along the line between the two charges' minima. A small v is a vacancy. These missed their lab check: half of 16 in HSE06 were 0.12 to 2.3 eV where the measured activation energy is under 0.09, so a high one doesn't show that the real capture is slow."], "members": [{"member": "P_Se in bulk 2H-WSe₂", "note": "HSE06's, DD-r²SCAN's, HISS's and r²SCAN's rest on an extended curve.", "HISS": 0.07, "r²SCAN": 0.06}, {"member": "P_Se in zinc-blende ZnSe", "note": "HSE06's, DD-r²SCAN's, HISS's and r²SCAN's rest on an extended curve.", "HSE06": 0.01, "HISS": 0.02, "r²SCAN": 0.03}, {"member": "P_O in wurtzite ZnO", "note": "HSE06's, DD-r²SCAN's, HISS's and r²SCAN's rest on an extended curve."}, {"member": "P_O in crystalline InGaZnO₄, with Ga and Zn ordered in rows", "note": "Its own record has further notes."}, {"member": "P_S in zinc-blende ZnS", "note": "HSE06's, DD-r²SCAN's, HISS's and r²SCAN's rest on an extended curve.", "r²SCAN": 0.06}, {"member": "P_O in β-Ga₂O₃", "note": "It lies on site 1 of O's 3 kinds (3 Ga at a mean 1.91 Å in the crystal). 0 is never the stable charge. HSE06's, DD-r²SCAN's and HISS's rest on an extended curve."}, {"member": "P_O in monoclinic HfO₂", "note": "It lies on site 2 of O's 2 kinds (3 Hf at a mean 2.08 Å in the crystal). 0 is never the stable charge. HSE06's rests on an extended curve."}, {"member": "P_N in β-Si₃N₄", "note": "It lies on site 2 of N's 2 kinds (3 Si at a mean 1.74 Å in the crystal). -1 is never the stable charge. HSE06's rests on an extended curve."}, {"member": "P_O in rock-salt MgO", "note": "Its own record has further notes. HSE06's, DD-r²SCAN's, HISS's and r²SCAN's rest on an extended curve."}, {"member": "P_O in α-quartz SiO₂", "note": "Its own record has further notes. HSE06's is over 2.5."}, {"member": "P_O in α-Al₂O₃"}]}]}